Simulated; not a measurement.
{"material": "amorphous B₀.₇Si₀.₃O₁.₆₅ on GaN", "family": "amorphous insulators on GaN and silicon carbide", "design": {"channel": "GaN", "host": "B", "guest": "Si", "share": 0.3, "nitrogen": 0}, "what": "one cell of amorphous B₀.₇Si₀.₃O₁.₆₅", "formula": "B32O76Si14", "method": "Quenched from the melt with the learned potential PET-MAD, which also gave the vibrations, and relaxed with its cell in r²SCAN (our DFT code). The gap with vibrations is from one snapshot, so its difference from the gap at rest is noisy. A gap is at Γ. It passes over one filled level for every 20 anions, and up to as many empty ones that are spread over fewer than ten atoms. The optical permittivity is from r²SCAN in VASP.", "check_against_measurements": {"summary": "Barriers for holes were compared with 18 photoemission values from three groups, mostly of simple oxides on GaN. A change of insulator within one group's values was 0.63 eV off, against 1.03 eV for predicting no change, but among the metal oxides alone it was hardly better than predicting no change. Barriers for electrons failed the same check (1.6 eV off, no better than no change), and oxynitrides, the interface's own dipole and the other properties are unchecked.", "properties": {"barrier for holes": {"bar": "missed, with an error in a change of 0.63 eV, where 0.5 was allowed and predicting no change gives 1.03", "least_change_taken_as_resolved": "0.65 eV"}}, "failed": {"barrier for electrons": "an error in a change of 1.63 eV, against a bar of 0.50 and 1.60 for predicting no change"}}, "known_limit": "Against 12 measured cases on GaN and SiC, ten of this method's conduction edges were within about 0.8 eV, as often high as low. MgO's was about 3 eV too low, and that of an oxide of Al and Ti 1.5 eV too high. So a change in the barrier for electrons between insulators was no better than predicting none.", "caveats": ["By our own rule, a cell is partly crystallised if its cations' strongest Bragg peak is over half a perfect crystal's. Glassy ones have 0.15 to 0.4 of it, and some lie between.", "The hybrid's gaps of these glasses can miss those of real films by about 2 eV either way. Silica's is 9.9 eV against a measured 8.9 (Afanas'ev and Stesmans, 2000), and MgO's barriers on GaN are 2.3 eV for holes and 0.1 for electrons, against a measured 1.2 and 2.8 (Supardan and colleagues, 2019)."], "quench_ps": 13.8, "partly_crystallised": false, "density_g_cm3": 1.779, "optical_permittivity_zz": 2.009, "gap_ev": {"r2scan": 5.541, "hse06": 6.673, "dielectric_dependent_pbe0": 9.97, "dielectric_dependent_pbe0_with_vibrations": 9.717}, "cations": {"B": {"anions_around": 3.031, "median_bond_angstrom": 1.365}, "Si": {"anions_around": 4.0, "median_bond_angstrom": 1.614}}, "largest_force_left_ev_angstrom": 0.04, "structure_from_learned_potential": {"lattice_angstrom": [[12.1, 0.0, 0.0], [0.0, 12.1, 0.0], [0.0, 0.0, 12.1]], "sites_fractional": [["O", 0.1742, 0.9605, 0.3322], ["O", 0.5842, 0.1504, 0.1327], ["O", 0.4957, 0.3869, 0.9217], ["Si", 0.8763, 0.248, 0.4563], ["Si", 0.2009, 0.7597, 0.1362], ["B", 0.6628, 0.2236, 0.1103], ["B", 0.804, 0.6847, 0.7831], ["O", 0.4785, 0.8501, 0.6367], ["O", 0.3213, 0.8929, 0.5275], ["O", 0.722, 0.0122, 0.2292], ["B", 0.5567, 0.7157, 0.4598], ["B", 0.6179, 0.8648, 0.0609], ["Si", 0.4551, 0.8909, 0.7606], ["Si", 0.9117, 0.5349, 0.12], ["O", 0.6443, 0.1398, 0.8218], ["O", 0.8033, 0.2484, 0.7135], ["B", 0.7495, 0.577, 0.952], ["O", 0.1227, 0.9472, 0.6015], ["B", 0.749, 0.3102, 0.6356], ["O", 0.2162, 0.7469, 0.6426], ["O", 0.9118, 0.628, 0.2181], ["B", 0.6284, 0.4028, 0.201], ["B", 0.4678, 0.1493, 0.3497], ["O", 0.4987, 0.2056, 0.4425], ["B", 0.8206, 0.6677, 0.27], ["B", 0.1688, 0.6755, 0.7185], ["B", 0.6767, 0.6676, 0.616], ["Si", 0.588, 0.6147, 0.2572], ["O", 0.8903, 0.8757, 0.2294], ["O", 0.6191, 0.5708, 0.6332], ["O", 0.9993, 0.2561, 0.5051], ["O", 0.7709, 0.2102, 0.0984], ["B", 0.5525, 0.0804, 0.8007], ["O", 0.5248, 0.0566, 0.3155], ["O", 0.1655, 0.2563, 0.6017], ["O", 0.8361, 0.119, 0.4535], ["O", 0.0567, 0.0532, 0.7492], ["B", 0.8183, 0.3642, 0.2609], ["O", 0.1467, 0.7991, 0.4404], ["O", 0.4551, 0.1355, 0.7823], ["O", 0.1533, 0.5322, 0.9244], ["O", 0.8734, 0.0198, 0.0683], ["B", 0.0026, 0.7696, 0.8016], ["B", 0.1195, 0.5624, 0.0261], ["B", 0.0828, 0.2095, 0.0029], ["B", 0.2401, 0.5358, 0.8522], ["O", 0.4411, 0.7837, 0.8381], ["Si", 0.7491, 0.2189, 0.8317], ["O", 0.6568, 0.5206, 0.9939], ["O", 0.7027, 0.363, 0.2739], ["O", 0.8423, 0.1559, 0.9021], ["O", 0.1833, 0.8555, 0.046], ["O", 0.5771, 0.8069, 0.9754], ["O", 0.6548, 0.3611, 0.6703], ["B", 0.894, 0.0352, 0.404], ["O", 0.8282, 0.7427, 0.3554], ["B", 0.1856, 0.2328, 0.1688], ["B", 0.357, 0.0831, 0.7567], ["Si", 0.115, 0.0789, 0.3319], ["O", 0.1713, 0.6398, 0.0884], ["O", 0.6412, 0.7334, 0.5314], ["O", 0.7191, 0.6297, 0.236], ["O", 0.1329, 0.787, 0.248], ["O", 0.7104, 0.3278, 0.9026], ["O", 0.0594, 0.7931, 0.9084], ["B", 0.4189, 0.7158, 0.1262], ["O", 0.1425, 0.1408, 0.2175], ["O", 0.5016, 0.4133, 0.5292], ["O", 0.172, 0.2499, 0.0587], ["O", 0.9823, 0.0633, 0.3394], ["O", 0.7365, 0.6171, 0.8495], ["O", 0.5505, 0.9349, 0.1232], ["Si", 0.1976, 0.8463, 0.556], ["O", 0.5611, 0.6296, 0.3852], ["O", 0.2427, 0.5969, 0.7589], ["O", 0.3277, 0.4667, 0.8777], ["B", 0.2658, 0.2212, 0.6394], ["B", 0.0583, 0.9515, 0.6967], ["O", 0.3817, 0.1852, 0.2857], ["O", 0.4657, 0.7824, 0.4551], ["B", 0.4769, 0.7655, 0.9429], ["O", 0.4697, 0.4576, 0.7397], ["O", 0.3465, 0.9709, 0.7673], ["O", 0.7646, 0.7006, 0.6766], ["O", 0.8791, 0.3066, 0.3344], ["O", 0.1563, 0.1546, 0.4358], ["B", 0.106, 0.2207, 0.514], ["B", 0.3219, 0.2818, 0.304], ["O", 0.9835, 0.2095, 0.0602], ["Si", 0.8064, 0.9406, 0.1507], ["B", 0.1132, 0.8759, 0.9566], ["B", 0.8634, 0.8478, 0.3375], ["B", 0.4208, 0.8424, 0.5401], ["O", 0.3618, 0.2652, 0.5993], ["O", 0.1075, 0.9872, 0.9308], ["O", 0.0876, 0.1756, 0.8964], ["Si", 0.8712, 0.1472, 0.0311], ["B", 0.1517, 0.8485, 0.3397], ["O", 0.5173, 0.6946, 0.1791], ["O", 0.5606, 0.4877, 0.2141], ["B", 0.0822, 0.0685, 0.857], ["O", 0.0314, 0.5065, 0.0726], ["O", 0.2438, 0.3093, 0.2295], ["O", 0.4129, 0.7058, 0.0127], ["O", 0.5589, 0.9681, 0.7994], ["O", 0.0638, 0.6789, 0.7498], ["B", 0.4293, 0.4398, 0.8429], ["Si", 0.5925, 0.0337, 0.2039], ["O", 0.62, 0.3382, 0.0985], ["O", 0.8604, 0.423, 0.1755], ["O", 0.8407, 0.5805, 0.0162], ["Si", 0.4263, 0.3101, 0.4924], ["O", 0.7287, 0.8566, 0.0808], ["O", 0.2701, 0.1428, 0.7194], ["Si", 0.5615, 0.4532, 0.6429], ["Si", 0.6183, 0.3986, 0.9656], ["O", 0.3448, 0.3481, 0.3924], ["O", 0.9988, 0.8668, 0.7322], ["O", 0.8923, 0.7304, 0.8266], ["O", 0.3293, 0.7506, 0.1815], ["O", 0.7877, 0.317, 0.5303], ["O", 0.8621, 0.9271, 0.4175]]}, "structure_after_r2scan": {"lattice_angstrom": [[12.306, 0.56, -0.093], [0.56, 12.237, -0.591], [-0.093, -0.591, 12.173]], "sites_fractional": [["O", 0.1742, 0.9452, 0.3619], ["O", 0.5972, 0.1755, 0.1343], ["O", 0.5026, 0.3911, 0.9174], ["Si", 0.8763, 0.266, 0.4526], ["Si", 0.198, 0.737, 0.1369], ["B", 0.6726, 0.2347, 0.099], ["B", 0.7998, 0.6798, 0.799], ["O", 0.474, 0.8632, 0.6667], ["O", 0.2976, 0.8389, 0.5995], ["O", 0.7436, 0.0309, 0.2059], ["B", 0.5542, 0.7116, 0.4762], ["B", 0.6221, 0.8802, 0.052], ["Si", 0.4417, 0.9275, 0.7853], ["Si", 0.915, 0.5207, 0.1154], ["O", 0.6457, 0.1464, 0.8109], ["O", 0.7898, 0.2394, 0.6954], ["B", 0.7479, 0.5703, 0.9524], ["O", 0.0838, 0.8667, 0.6061], ["B", 0.7403, 0.3164, 0.6311], ["O", 0.1923, 0.666, 0.6085], ["O", 0.91, 0.6265, 0.2078], ["B", 0.6371, 0.421, 0.1895], ["B", 0.4866, 0.1731, 0.3561], ["O", 0.5042, 0.2345, 0.4529], ["B", 0.8186, 0.6816, 0.2528], ["B", 0.1501, 0.6317, 0.7028], ["B", 0.6704, 0.6708, 0.635], ["Si", 0.5925, 0.6363, 0.2486], ["O", 0.8999, 0.877, 0.1995], ["O", 0.6074, 0.5876, 0.6556], ["O", 0.9952, 0.2698, 0.5078], ["O", 0.7768, 0.2084, 0.0764], ["B", 0.5498, 0.1008, 0.7987], ["O", 0.5619, 0.0898, 0.3167], ["O", 0.1664, 0.2906, 0.5877], ["O", 0.8417, 0.1405, 0.432], ["O", 0.0798, 0.008, 0.75], ["B", 0.8254, 0.376, 0.2588], ["O", 0.1763, 0.7688, 0.4282], ["O", 0.4595, 0.1611, 0.7607], ["O", 0.1424, 0.5125, 0.9181], ["O", 0.8752, 0.0085, 0.0338], ["B", 0.9927, 0.7529, 0.8133], ["B", 0.1148, 0.5414, 0.0247], ["B", 0.0907, 0.1752, 0.0081], ["B", 0.2284, 0.5134, 0.8495], ["O", 0.4122, 0.8403, 0.868], ["Si", 0.7506, 0.2141, 0.8154], ["O", 0.6544, 0.5258, 0.9873], ["O", 0.7112, 0.3831, 0.2622], ["O", 0.8489, 0.1487, 0.8786], ["O", 0.1864, 0.8263, 0.0489], ["O", 0.5702, 0.8148, 0.9781], ["O", 0.6474, 0.375, 0.6706], ["B", 0.9025, 0.0518, 0.3811], ["O", 0.8246, 0.7719, 0.3271], ["B", 0.1887, 0.2025, 0.1848], ["B", 0.3568, 0.123, 0.7487], ["Si", 0.123, 0.0661, 0.3386], ["O", 0.1645, 0.6181, 0.0904], ["O", 0.6413, 0.7253, 0.5449], ["O", 0.7195, 0.6444, 0.2235], ["O", 0.1301, 0.7874, 0.245], ["O", 0.7181, 0.329, 0.8921], ["O", 0.0584, 0.7683, 0.9161], ["B", 0.4172, 0.7217, 0.1253], ["O", 0.1689, 0.1074, 0.2279], ["O", 0.4874, 0.4429, 0.5416], ["O", 0.1707, 0.2135, 0.076], ["O", 0.9922, 0.0696, 0.3233], ["O", 0.7343, 0.6199, 0.8594], ["O", 0.5637, 0.9628, 0.119], ["Si", 0.1851, 0.7845, 0.561], ["O", 0.5706, 0.6513, 0.3769], ["O", 0.2227, 0.5559, 0.7513], ["O", 0.3263, 0.4601, 0.882], ["B", 0.2656, 0.2599, 0.632], ["B", 0.0443, 0.9076, 0.7086], ["O", 0.3946, 0.1929, 0.2935], ["O", 0.4498, 0.7539, 0.4983], ["B", 0.4644, 0.7964, 0.9546], ["O", 0.4694, 0.4851, 0.7568], ["O", 0.34, 0.0207, 0.7768], ["O", 0.7582, 0.6997, 0.6954], ["O", 0.8806, 0.3247, 0.3384], ["O", 0.1525, 0.1507, 0.4441], ["B", 0.1034, 0.2357, 0.5128], ["B", 0.3183, 0.2827, 0.315], ["O", 0.9865, 0.1826, 0.0505], ["Si", 0.8175, 0.943, 0.1211], ["B", 0.1177, 0.8472, 0.9603], ["B", 0.8699, 0.8648, 0.3068], ["B", 0.4063, 0.8176, 0.5881], ["O", 0.357, 0.3055, 0.6045], ["O", 0.12, 0.9534, 0.9325], ["O", 0.1089, 0.1376, 0.901], ["Si", 0.8756, 0.1346, 0.0068], ["B", 0.1607, 0.8342, 0.3452], ["O", 0.5174, 0.7169, 0.1771], ["O", 0.5678, 0.5101, 0.2013], ["B", 0.102, 0.0297, 0.8587], ["O", 0.0352, 0.4876, 0.0696], ["O", 0.2288, 0.2886, 0.2497], ["O", 0.4091, 0.7322, 0.0143], ["O", 0.5454, 0.9959, 0.8264], ["O", 0.0514, 0.6668, 0.74], ["B", 0.4305, 0.4468, 0.8478], ["Si", 0.6138, 0.0612, 0.1967], ["O", 0.6304, 0.3499, 0.0868], ["O", 0.8731, 0.4191, 0.1755], ["O", 0.8407, 0.5532, 0.0111], ["Si", 0.4197, 0.34, 0.5005], ["O", 0.7331, 0.8638, 0.058], ["O", 0.2714, 0.1836, 0.7064], ["Si", 0.5537, 0.4746, 0.6555], ["Si", 0.6239, 0.4038, 0.9583], ["O", 0.3358, 0.3625, 0.3984], ["O", 0.9754, 0.8576, 0.7656], ["O", 0.8901, 0.7145, 0.8434], ["O", 0.3248, 0.7195, 0.182], ["O", 0.784, 0.3334, 0.5329], ["O", 0.8731, 0.9479, 0.3888]]}, "run_times": ["r²SCAN and HSE06 on the channel's crystal in our DFT code (4 atoms): 11 s on 16 vCPUs (Intel Xeon).", "melt, quench and vibrations of the glass with PET-MAD, 6 runs (122 atoms): 3,796 to 4,009 s each on 4 vCPUs (AMD EPYC).", "r²SCAN relaxation of the glass in our DFT code, 6 runs (122 atoms): 417 to 1,192 s each on 16 vCPUs (AMD EPYC, Intel Xeon).", "levels of the glass in our DFT code, once with HSE06 and twice with dielectric-dependent PBE0, 6 runs (122 atoms): 204 to 392 s each on 16 vCPUs (AMD EPYC).", "melt and quench of the insulator on the channel with PET-MAD, 10 runs (307 atoms): 1,532 to 2,630 s each on 16 vCPUs (AMD EPYC).", "r²SCAN relaxation of the stack in our DFT code, 10 runs (397 atoms): 406 to 893 s each on 16 vCPUs (AMD EPYC, Intel Xeon)."]}